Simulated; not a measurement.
{"formula": "HfTiGe", "space_group": "P-62m", "property": "plasma frequency and Fermi velocity", "method": {"name": "r²SCAN", "program": "The DFT code and BoltzTraP2 26.3.1", "known_error": "In our tests on 28 metals, its plasma frequencies missed the measured ones by 13% in the median and were mostly too high, most of all in the magnets Fe and FeSn, at 1.7 and 2.6 times the measured."}, "notes": ["BoltzTraP2 interpolated the bands from 140 irreducible k-points. The sums over the Fermi surface are at 300 K, without spin–orbit coupling. The plasma frequency is Drude's, unscreened. All electrons are taken to have one mean free path λ, which isn't calculated. Correlations that make electrons heavier are left out."], "structure": {"cell": {"a": 7.051, "c": 3.69}, "sites": [["Hf", "3f", 0.4053, 0, 0], ["Ti", "3g", 0.75, 0, 0.5], ["Ge", "1a", 0, 0, 0], ["Ge", "2d", "1/3", "2/3", 0.5]], "relaxed_in": "r²SCAN", "starting_structure": "a calculated one from the Open Quantum Materials Database"}, "values": {"plasma_frequency_eV": 2.73, "rms_fermi_velocity_1e5_m_per_s": 3.4, "resistivity_times_mean_free_path_1e-16_ohm_m2": 23.0, "lowest_plasma_frequency_eV": 1.76, "highest_plasma_frequency_eV": 4.03, "resistivity_times_mean_free_path_along_best_axis_1e-16_ohm_m2": 10.4, "resistivity_times_mean_free_path_along_worst_axis_1e-16_ohm_m2": 59.0}, "ground_state": {"method": "r²SCAN", "program": "dft", "energy_above_hull_meV_per_atom": 0, "magnetic_order": "none"}, "notes_on_the_results": {"notes": ["The plasma frequency is 1.76 eV in the ab plane and 4.03 along c, with a root mean square of 2.73. On their own k-mesh, these sums have 0.43 states per eV and atom at the Fermi level.", "The resistivity times λ is 59.0 × 10⁻¹⁶ Ω m² in the ab plane and 10.4 along c, with a harmonic mean of 23.0."]}, "run_times": {"this_property": ["r²SCAN single point with band energies (9 atoms, 396 k-points, bands at 56 k-points): 26 s on 4 vCPUs (AMD EPYC).", "r²SCAN single point with band energies, 2 runs (9 atoms, 396 k-points): 16 s (bands at 140 k-points) and 19 s (bands at 320 k-points) on 16 vCPUs (AMD EPYC).", "BoltzTraP2, band interpolation and Boltzmann transport, 2 runs (9 atoms, 8 bands): 3 s (56 irreducible k-points) and 4 s (140 irreducible k-points) on 4 vCPUs (AMD EPYC).", "Together these used 12 vCPU-minutes."]}}